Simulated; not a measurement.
{"formula": "Ac2NiCoO6", "space_group": "R-3", "property": "Bader charges", "method": {"name": "r²SCAN+U (U = 2.4 eV on Ni and 2.3 eV on Co), with Bader's analysis of the density", "program": "our DFT code", "known_error": "In our tests on over 100 crystals, our DFT code's and VASP's mean charges of an element differed by 0.01 e in the median, and by about 0.3 e at most, in perchlorates, where our DFT code's match a calculation with all the electrons."}, "notes": ["A Bader charge is not an oxidation state: in a salt it's usually smaller, and in an alloy it also counts how the atoms share the space.", "Our own script averages the atoms' charges, and gives any maximum of the density on a bond between two like atoms of a non-metal or metalloid to those atoms.", "The values leave out spin–orbit coupling.", "The remaining notes are on the crystal's structure and ground state.", "In our tests on oxides, the gap in r²SCAN with a U missed measured ones by 0.5 eV on average, and was about as often too wide as too narrow.", "r²SCAN+U can choose the wrong magnetic order, or give one to a crystal that really has none."], "structure": {"cell": {"a": 5.539, "c": 13.524}, "sites": [["Ni", "3a", 0, 0, 0], ["Co", "3b", 0, 0, 0.5], ["Ac", "6c", 0, 0, 0.25], ["O", "18f", 0.0088, 0.4856, 0.2483]], "relaxed_in": "r²SCAN+U (U = 2.4 eV on Ni and 2.3 eV on Co)", "starting_structure": "a guess, made by putting other elements into another crystal's structure, and relaxing or resizing it with learned potentials"}, "values": {"mean_charges_e": {"Ni": 1.38, "Co": 1.63, "Ac": 2.29, "O": -1.27}, "mean_basin_volumes_Å3": {"Ni": 7.7, "Co": 6.7, "Ac": 19.3, "O": 11.1}}, "ground_state": {"method": "r²SCAN+U", "program": "our DFT code", "energy_above_hull_meV_per_atom": 0, "magnetic_order": "ferromagnetic"}, "run_times": {"this_property": ["Our DFT code, r²SCAN+U single point with Bader charges (10 atoms, 8×8×8 k-mesh, spin-polarised): 18 s on 16 vCPUs (AMD EPYC)."]}}